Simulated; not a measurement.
{"formula": "BaPt2Sb2", "space_group": "C2/m", "property": "surface energy and work function", "of": {"face": "(0 0 1)", "terminations": ["Sb, with 2 Pt at 1.26 Å beneath it as cut", "Ba, with Pt at 1.42 Å beneath it as cut"]}, "method": {"name": "r²SCAN on a slab", "program": "dft", "known_error": "In our r²SCAN tests, work functions were 0.2 eV too low on average and up to 0.7 (37 faces of 16 crystals), and five elements' mean surface energies within 21% of measurement; compounds' are untested."}, "notes": ["The surface stress is rough: in our test on one face of a metal, it went from 0.8 to 1.9 N/m with the mesh and the thickness.", "The cut breaks 17.3 Ba–Pt (3.37 to 3.71 Å), 17.3 Ba–Sb (3.54 to 3.76 Å) and 4.3 Pt–Sb (2.75 Å) bonds per nm², for the two new faces together.", "The slab's two sides differ, so its energy and stress are their means, and any pair of numbers is in the order of the terminations.", "The slab is bare and stoichiometric. A learned potential (PET-OMat) chose its cut and starting positions, from which r²SCAN relaxed it, with its middle held. A reconstruction may have been missed, and no other thickness was tried.", "The values leave out spin–orbit coupling."], "structure": {"cell": {"a": 6.792, "b": 6.809, "c": 10.544, "beta": 91.49}, "sites": [["Ba", "4i", 0.2452, 0, 0.2459], ["Pt", "4g", 0, 0.2126, 0], ["Pt", "4i", 0.2532, 0, 0.6198], ["Sb", "4h", 0, 0.2502, 0.5], ["Sb", "4i", 0.2769, 0, 0.8805]], "relaxed_in": "r²SCAN", "starting_structure": "a calculated one from the Open Quantum Materials Database", "slab": {"atoms": 10, "thickness_A": 10.5, "surface_cell": {"a": 4.81, "b": 4.81, "gamma": 90.1}}}, "values": {"mean_surface_energy_J_per_m2": 0.96, "work_function_eV": [4.51, 2.19], "mean_tensile_surface_stress_averaged_over_directions_N_per_m": -0.3, "outer_atoms_move_out_from_slab_middle_A": [{"Sb": -0.26}, {"Ba": -0.14}]}, "ground_state": {"method": "r²SCAN", "program": "dft", "energy_above_hull_meV_per_atom": 0, "magnetic_order": "none"}, "notes_on_the_results": {"notes": ["Another cut of this face gives 0.87 J/m², as the mean of its two sides."]}, "run_times": {"this_property": ["The learned potential PET-OMat, first guess at the structure, which DFT may not use (10 atoms): 8 s on 4 vCPUs (AMD EPYC).", "The learned potential PET-OMat, screening and relaxations of candidate slabs, 4 runs (at most 112 atoms): from 26 s (1 face) to 5.3 min (14 faces) on 16 vCPUs, summing to 7.7 min.", "r²SCAN relaxation in a fixed cell, 7 runs (cell with vacuum): from 50 s (10 atoms, 64 k-points, 4 steps) to 2.9 min (60 atoms, 12 k-points, 10 steps) on 16 vCPUs (AMD EPYC), summing to 11 min.", "r²SCAN single point, 12 runs: from 28 s (10 atoms, 144 k-points, cell with vacuum) to 3.2 min (60 atoms, 30 k-points, cell with vacuum) on 16 vCPUs (AMD EPYC), summing to 16 min.", "Together these used 9.4 vCPU-hours.", "These runs were for 7 cuts of its faces together."]}}